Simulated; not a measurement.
{"film": "amorphous In–Ga oxide (In:Ga = 1:5)", "defect": "one added H", "method": "Plane-wave PAW DFT in VASP 6.6.1, with the potentials In_d, Ga_d_GW, Zn, O and H, at 450 eV, in a periodic amorphous cell of about 72 metal atoms, made self-consistent at the one k-point (¼, ¼, ¼). Each run begins with a rough one in PBEsol, which in a charged cell gives a BRMIX warning, as it starts from neutral atoms. Every run is a single point at a structure that r²SCAN relaxed in our DFT code, in a cell that a learned potential had quenched. A defect's structure is a minimum from a search about one site. It needn't be the lowest there, nor its charge the stable one. The cell has one defect for about 100 O, and a uniform background cancels any charge. Its O are matched to the perfect film's by the least movement, which also names any vacant site, and a distance from the defect is from the nearest of that site and its H. r²SCAN and LAK are meta-GGAs, and HSE06 is a screened hybrid. A shift is a core electron's binding energy, as XPS sees it, less its element's mean in the perfect cell. An initial-state shift has no hole, and is that of the depth of r²SCAN's 1s level, for the metals too. A shift with the hole comes from the cost in total energy of taking an electron from one atom's O 1s, In 3d, Ga 2p or Zn 2p shell and out of the cell, while the valence electrons relax, without spin, and the atoms and the other core electrons are held. That cost less the 1s level's depth is set against its mean over eight O, or two atoms of that metal, drawn at random from the perfect cell, and the difference is added to the initial-state shift. A defect's cell is aligned with the perfect one on the levels of the half of the atoms that lie furthest from the defect. The atoms described are any hydroxyl's O, the nearest metal to any H on metal and, where electrons are trapped, the nearby metal or pair of metals whose spheres gain most s electrons in r²SCAN. Beside an H, those must also match the metals that hold the electrons in our DFT code. If that leaves no O or no metal, the most changed one is added, which is that within 4 Å whose 1s level the defect moves most, up or down. In, Ga and Zn count as bonded to O within 2.65, 2.35 and 2.5 Å, and to H within 2.45, 2.2 and 2.25, and H to O within 1.3.", "film's_making": "The film is modelled by 8 cubic, periodic and stoichiometric cells of 180 atoms, with no surface and no hydrogen of their own. A learned potential cooled each from a melt, at 10 K/ps from 1,900 to 700 K, at no pressure. r²SCAN relaxed the cells to zero pressure, though a cube keeps a shear stress of about 1 GPa, and aged them: it put a vacancy (neutral, and +2) or a proton at each O, or a hydride beside each metal atom, relaxed, undid that and relaxed again, and kept any form that was over 0.04 eV lower with no O–O or metal–metal bond. A wider search can still find lower ones. A sputtered or ALD film isn't made so, and its structure may differ.", "known_errors": "An initial-state shift can have the wrong sign beside a defect: in our first 450 or so defects, r²SCAN's hole added 0.4 to 1.0 eV at a hydroxyl, and took 0.3 to 1.0 eV from a metal with trapped electrons, 0.2 ± 0.1 from a hydride's metal and 0.1 ± 0.2 from an O beside a vacancy. Beside a charged defect that was alone, with no free carriers, the shifts would be roughly 0.2 eV higher for each positive charge and lower for each negative one, which can be 100% of them, and that isn't added. The few drawn atoms leave the zero of the shifts with a hole unsure by about 0.04 eV, or 8% of a shift of 0.5 eV. In five defects' cells, a cutoff of 600 eV or four k-points moved r²SCAN's shifts by at most 0.01 eV, or 2% of their mean size. Between gases, such shifts were within about 5% of those of PySCF with all electrons, though each metal had only two or three gases. No larger cell was tried, and no second code has repeated a film.", "lab_check": "Against hydroxyls' measured O 1s shifts in eight crystalline hydroxides and oxyhydroxides, r²SCAN's were 14% (0.16 eV) off on average, mostly too small, which passes our bar of 25%. LAK's and HSE06's were 12% off. In amorphous InGaZnO₄, ZnGa₂O₄ and ZnAl₂O₄, seven separations of O 1s from a metal's line, less the same in that metal's own oxide, were 92% (0.23 eV) off in r²SCAN, which misses that bar, though the sources themselves scatter by 0.1 to 0.3 eV. The shifts of metal–metal bonds in GaSe and InSe had the right sign and were 33% too small, but are too few for a test. No shift at a vacancy or a hydride was checked.", "series": "XPS shifts: added H atoms in amorphous In–Ga oxide (In:Ga = 1:5)", "cell": {"name": "cell 2, site 177", "atoms_with_no_defect": "In12 Ga60 O108", "side_Å": 12.98, "film's_density_g/cm³": 5.5}, "charge": "−1", "hydrogen_is": "a hydroxyl", "atoms_within_4_Å_of_the_defect_or_described_below,_by_their_numbers_in_this_cell,_xyz_in_Å": "H 180: 0.00 0.00 0.00; O 89: 0.57 0.36 -0.71; O 114: -1.28 -0.57 1.23; Ga 59: 2.10 -0.88 -1.09; In 9: 0.76 2.40 -0.55; O 78: -0.44 2.29 1.26; O 104: 0.63 -1.95 -1.76; Ga 51: -2.54 -0.95 -0.08; O 127: -2.25 -0.12 -1.70; Ga 26: -1.56 1.13 2.27; Ga 65: -0.36 -1.74 2.48; Ga 48: -0.37 -0.95 -2.95; O 177: 1.48 -1.73 2.41; O 142: -0.34 0.01 3.46; O 109: -0.46 0.82 -3.36; O 165: -0.97 2.88 -1.75; Ga 39: 3.44 -0.01 0.75; Ga 55: -2.11 1.57 -2.41; O 75: -3.10 1.60 1.09; O 96: -2.44 -2.65 -0.78; O 128: 2.52 2.89 0.63; O 150: 2.73 -0.25 -2.78; O 136: -1.15 -3.34 1.80", "about_this_form": ["Its H is bonded as at charge +1, and metals nearby trap the two further electrons. Except in Ga-rich films with no In, such forms nearly always lie over their site's form at +1 in HSE06, even with the Fermi level at the conduction edge."], "atoms": [{"line": "O 1s of atom 89", "is": "a hydroxyl's O", "neighbours_(and_how_many_O_each_metal_has)": "Ga at 2.00 Å (4 O), In at 2.05 Å (6 O); H at 0.979 Å", "from_the_defect_Å": 0.98, "in_the_perfect_film": "Ga at 1.82 Å (4 O), Ga at 1.85 Å (4 O), In at 2.20 Å (6 O)", "moved_from_there_Å": 1.5, "initial-state_shift_in_r²SCAN_eV": -0.21, "of_which_the_change_from_the_perfect_film_eV": -0.81, "shift_with_the_hole_eV": {"r²SCAN": 0.22, "LAK": 0.28, "HSE06": 0.19}}, {"line": "Ga 2p of atom 39", "is": "a metal with a share of the trapped electrons", "neighbours": "O at 1.89, 1.91 and 2.02 Å; nearest metal Ga at 2.43 Å", "from_the_defect_Å": 3.52, "in_the_perfect_film": "O at 1.83, 1.84, 1.85 and 1.93 Å; nearest metal Ga at 3.02 Å", "moved_from_there_Å": 0.29, "s_electrons_gained_in_r²SCAN": 0.15, "initial-state_shift_in_r²SCAN_eV": -0.27, "of_which_the_change_from_the_perfect_film_eV": -0.48, "shift_with_the_hole_eV": {"r²SCAN": -0.67, "LAK": -0.72, "HSE06": -0.73}}], "other_atoms_within_4_Å": {"columns": "the atom (and its neighbours), its distance from the defect in Å, its initial-state shift in r²SCAN, and the change in that from the perfect film, in eV", "rows": ["O 114 (Ga3) 1.86 -0.07 0.19", "Ga 59 (4 O) 2.52 -0.58 -0.34", "In 9 (6 O) 2.57 -0.33 -0.73", "O 78 (InGa2) 2.65 -0.50 -0.26", "O 104 (InGa2) 2.70 -0.63 -0.54", "Ga 51 (4 O) 2.72 -0.41 -0.08", "O 127 (Ga2, was Ga3) 2.82 -0.59 -0.37", "Ga 26 (6 O) 2.97 -0.17 0.05", "Ga 65 (5 O) 3.05 0.13 0.11", "Ga 48 (4 O, was 5 O) 3.12 -0.38 -0.01", "O 177 (InGa2) 3.32 -0.42 -0.06", "O 142 (InGa3) 3.48 0.08 0.06", "O 109 (Ga3) 3.49 -0.53 -0.17", "O 165 (InGa2) 3.51 -0.40 -0.15", "Ga 55 (5 O) 3.57 -0.27 -0.14", "O 75 (Ga3) 3.66 -0.39 -0.04", "O 96 (Ga3) 3.69 -0.36 -0.05", "O 128 (InGa2) 3.88 -0.13 -0.02", "O 150 (InGa2) 3.90 -0.33 -0.25", "O 136 (Ga3) 3.96 0.27 0.06"]}, "initial-state_shifts_in_r²SCAN_of_the_cell's_107_O_other_than_a_hydroxyl's": {"mean_change_from_the_perfect_film_of_the_13_within_4_Å_eV": -0.12, "greatest_eV": {"here": 1.16, "at_the_same_sites_in_the_perfect_film": 1.13}, "number_over_+0.8_eV": {"here": 3, "at_the_same_sites_in_the_perfect_film": 2}}, "rough_addition_to_the_shifts_beside_the_defect_if_it_were_alone,_with_no_background_or_free_carriers,_as_a_point_charge_in_the_film's_calculated_static_permittivity_eV": -0.22, "mean_seconds_for_one_hole_on_16_vCPUs,_with_the_last_two_starting_from_r²SCAN's_orbitals": {"the start in PBEsol": 243, "r²SCAN": 392, "LAK": 438, "HSE06": 2702}, "run_times": ["r²SCAN ground state, with core levels and field gradients, in VASP, 2 runs (180 to 181 atoms): 622 to 896 s each on 16 vCPUs (AMD EPYC, Intel Xeon).", "single points with a core hole in r²SCAN, then LAK, then HSE06, in VASP, 2 runs (181 atoms): 3,653 to 3,897 s each on 16 vCPUs (AMD EPYC, Intel Xeon).", "LAK ground state, with core levels and field gradients, in VASP (181 atoms): 1,377 s on 16 vCPUs (AMD EPYC).", "HSE06 ground state, with core levels and field gradients, in VASP (181 atoms): 3,731 s on 16 vCPUs (AMD EPYC)."]}